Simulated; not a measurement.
{"material": "amorphous SiO₂/largely crystalline HfO₂ with an oxide layer of 75% Sr and 25% Al", "family": "dipole layers between amorphous silica and largely crystalline hafnia", "design": {"dopant": "Al", "codopant": "Sr", "share": 75}, "added_cations_1e14_per_cm2": {"Al": 1.81, "Sr": 5.44}, "method": "Learned potentials made this structure. NEP89 quenched the two films, and PET-MAD relaxed them, and then, with every mass set to 25 u, melted the middle of the stack at 5000 K, held it at 3200 K for 4.5 ps, cooled it to 1400 K in 9 ps and then to 100 K, and relaxed it. r²SCAN at 500 eV (PAW, Γ point, dipole correction) then relaxed it for up to 12 steps, towards 0.12 eV/Å. Atoms tagged 0 stayed where the potentials put them, and those tagged 2 moved as one body. The undoped stacks' and crystalline oxides' values were calculated beforehand in the DFT code, with the same PAW files. A threshold shift is the vacuum step of a blank, which is the same stack with a layer of HfO₂, less this stack's.", "check_against_measurements": "This method missed its check: for six elements, differences between mean shifts were 0.32 V off, where 0.25 was allowed and predicting no change gives 0.44. That supports a large change's direction, and not its size. The other quantities are unchecked. Measured with Al alone, in other stacks: +40 mV for each 10¹⁴/cm² (Suarez-Segovia et al., IEEE Electron Device Letters), and +0.12 V for 0.56 nm of its oxide (Zheng et al., IEEE Transactions on Electron Devices, 2022). Measured with Sr alone, in other stacks: the most negative of five caps of unknown dose (Kirsch et al., Applied Physics Letters, 2008), whose shifts were 0.25 to 0.6 V in size (Sivasubramani et al., VLSI Symposium 2007).", "limits": "There is no silicon channel, gate metal or fixed charge, and the layer was put at the interface by hand. The potentials have no explicit long-range electrostatics. PET-MAD's energies favour large dipoles more than r²SCAN's do, so it probably exaggerates differences between layers. The slab's free faces can set its gap. The melt's height is fixed by an assumed volume for each oxide, which the added thickness mostly repeats.", "note": "This is one small glass. Its step scatters from glass to glass by 0.6 to 1.2 V, depending on the layer, so only the mean of many is a prediction. A state's shares are as the DFT code divides it among the atoms, and another division would give other shares.", "zero_of_the_shifts": "The blank only adds HfO₂ to HfO₂, which should shift nothing, yet its vacuum step lies 0.26 ± 0.05 V from that of the stack with no layer, for an unknown cause. So the zero of these shifts is unsure by about that much, and those from the blank were mostly more negative than the measured ones.", "threshold_shift_of_all_cells_V": {"mean": -0.864, "standard_error": 0.083, "cells": 128, "mean_from_the_stack_with_no_layer": -0.599}, "r2SCAN": {"vacuum_step_hafnia_less_silica_eV": -1.03, "slab_gap_eV": 3.937, "highest_filled_state_shares": {"O": 0.95, "Si": 0.03, "Hf": 0.0, "Al": 0.0, "Sr": 0.01}, "lowest_empty_state_shares": {"O": 0.39, "Si": 0.0, "Hf": 0.61, "Al": 0.0, "Sr": 0.0}, "threshold_shift_V": -0.587, "largest_force_left_eV_per_angstrom": 0.054, "dopants": {"Al": {"effective_coordination_number": 4.4, "oxygen_bond_angstrom": 1.816, "share_of_its_oxygens_on_Si": 0.0, "share_of_its_oxygens_on_Hf": 0.88}, "Sr": {"effective_coordination_number": 4.98, "oxygen_bond_angstrom": 2.517, "share_of_its_oxygens_on_Si": 0.62, "share_of_its_oxygens_on_Hf": 0.46}}, "Si_O_Si_bridges": 43, "oxygens_on_one_Si": 10, "O_O_bonds": 0}, "structure_from_the_learned_potentials": {"cell_angstrom": [10.5, 10.5, 29.0], "elements": "O O O O Si O Si O O O O O Si O O Si Si Si O Si Si O O O Si O Si O O Si O O O Si O O O O O Si Si O O Si O O O O O Si Si O O O O O O Si Si O Si O O O Si Si O O Si O O Si O O Hf Hf O O O O O O O O O Hf Hf O Hf O Hf Hf Hf Hf O O Hf O Hf O O O O O O O O Hf Hf O Hf Hf Hf O O O Hf O O O O O O Hf O Hf O O O O O O Hf Hf O O O Hf O O O O Hf Hf Al Sr O O Al O O O Sr Sr O O Sr Sr Sr O O", "tags": "10110000110111101011100100001110110111110001000101110100000011100101001011211212112221121211122221221211121222221122222121121111121221211112221211111111111111111", "positions_angstrom": [[2.901, 7.338, 10.571], [8.443, 6.073, 7.836], [8.857, 5.209, 13.24], [2.692, 1.274, 13.212], [9.724, 2.888, 8.318], [2.887, 0.908, 8.022], [4.263, 3.494, 6.99], [10.034, 6.24, 5.826], [0.726, 8.869, 10.206], [10.058, 8.145, 14.053], [4.219, 4.968, 6.323], [9.221, 6.043, 10.635], [3.602, 1.78, 9.252], [5.435, 6.505, 10.08], [2.646, 3.794, 13.909], [7.697, 0.242, 5.848], [2.11, 1.04, 11.718], [8.454, 5.959, 6.203], [8.51, 1.678, 12.233], [0.816, 7.269, 13.517], [7.323, 5.862, 13.508], [3.634, 6.554, 8.185], [2.22, 6.694, 6.021], [7.275, 4.639, 9.672], [1.938, 1.7, 6.936], [7.77, 4.581, 5.613], [6.352, 8.117, 6.107], [4.83, 7.526, 5.963], [7.266, 7.442, 13.719], [5.321, 9.995, 10.372], [0.505, 1.158, 11.646], [3.028, 2.708, 6.234], [8.923, 8.798, 8.995], [8.698, 5.318, 9.256], [8.655, 2.882, 7.13], [9.395, 2.006, 9.667], [4.521, 8.897, 9.427], [6.77, 5.072, 14.785], [2.646, 2.109, 10.572], [9.698, 2.124, 11.297], [7.491, 9.409, 8.49], [9.236, 10.458, 5.404], [0.541, 7.594, 7.921], [2.042, 8.616, 11.135], [6.641, 9.567, 5.375], [3.904, 3.24, 8.582], [10.012, 4.357, 8.952], [6.882, 9.863, 9.891], [6.643, 8.289, 7.69], [4.187, 7.322, 9.517], [6.006, 5.066, 10.685], [2.684, 10.104, 11.196], [7.672, 0.173, 7.482], [0.637, 6.038, 12.401], [0.144, 10.117, 7.689], [0.609, 8.67, 5.52], [5.844, 3.1, 6.819], [0.024, 8.908, 8.769], [0.727, 7.261, 6.321], [7.322, 1.73, 5.295], [9.792, 5.22, 11.94], [6.644, 5.43, 12.109], [4.83, 4.059, 10.907], [1.306, 0.767, 5.764], [0.179, 10.134, 6.058], [3.354, 2.417, 14.318], [0.671, 2.4, 7.737], [10.271, 3.69, 11.6], [3.73, 6.478, 6.587], [7.495, 7.1, 5.561], [4.85, 0.947, 9.794], [7.357, 3.101, 6.202], [7.43, 6.471, 18.331], [2.247, 6.773, 17.873], [7.362, 7.129, 23.277], [3.554, 2.022, 17.781], [10.193, 5.366, 19.905], [8.51, 1.879, 23.704], [1.378, 6.651, 14.888], [8.836, 3.63, 21.892], [7.356, 1.732, 19.787], [7.12, 10.475, 14.661], [3.26, 5.375, 23.702], [0.862, 3.626, 21.699], [0.823, 8.878, 23.657], [0.876, 0.089, 19.637], [1.023, 3.601, 19.505], [8.511, 8.877, 23.705], [6.167, 3.409, 19.578], [6.111, 3.631, 21.692], [3.292, 8.669, 17.398], [10.484, 7.794, 16.09], [1.093, 7.205, 19.568], [7.362, 3.629, 23.278], [3.266, 8.882, 23.701], [6.07, 8.88, 23.646], [4.702, 8.881, 22.171], [10.221, 3.543, 17.952], [9.954, 8.879, 22.182], [3.265, 1.879, 23.7], [7.73, 3.811, 18.374], [3.581, 3.629, 21.884], [2.887, 2.013, 15.875], [1.494, 8.992, 16.573], [10.147, 8.854, 20.137], [3.586, 7.13, 21.892], [4.826, 1.854, 19.933], [4.701, 1.881, 22.171], [7.365, 0.128, 23.278], [0.821, 1.88, 23.659], [9.953, 1.88, 22.184], [2.115, 3.628, 23.281], [6.012, 0.124, 19.363], [10.213, 1.984, 20.064], [8.834, 7.132, 21.886], [6.065, 5.38, 23.649], [2.115, 7.129, 23.282], [6.112, 7.128, 21.69], [0.864, 7.132, 21.698], [5.169, 5.343, 20.024], [3.585, 0.132, 21.884], [4.389, 8.515, 15.841], [2.104, 8.99, 19.359], [2.12, 0.129, 23.283], [4.239, 0.094, 17.938], [6.13, 7.319, 19.583], [2.274, 5.369, 20.009], [8.779, 1.662, 16.255], [4.971, 8.934, 20.073], [0.817, 5.383, 23.65], [4.842, 3.63, 18.016], [8.508, 5.382, 23.701], [4.699, 5.379, 22.173], [3.617, 5.375, 18.546], [6.069, 1.882, 23.645], [4.75, 7.096, 18.106], [7.413, 8.95, 19.329], [9.074, 5.387, 18.118], [7.049, 0.488, 17.66], [8.838, 0.129, 21.892], [0.864, 0.128, 21.702], [6.113, 0.128, 21.692], [8.778, 1.94, 18.259], [9.949, 5.382, 22.177], [9.022, 8.953, 18.546], [6.472, 7.216, 16.029], [2.347, 3.894, 17.882], [10.052, 7.436, 18.211], [7.949, 0.065, 16.166], [4.915, 2.138, 14.247], [9.701, 5.843, 16.31], [2.057, 1.687, 19.097], [7.27, 2.626, 14.238], [2.705, 4.526, 11.613], [1.78, 8.281, 12.682], [5.427, 9.767, 11.928], [4.733, 10.151, 14.149], [7.948, 9.503, 12.621], [1.053, 4.291, 15.738], [8.726, 8.964, 16.643], [9.816, 0.092, 18.384]]}, "structure_after_r2SCAN": {"cell_angstrom": [10.5, 10.5, 29.0], "elements": "O O O O Si O Si O O O O O Si O O Si Si Si O Si Si O O O Si O Si O O Si O O O Si O O O O O Si Si O O Si O O O O O Si Si O O O O O O Si Si O Si O O O Si Si O O Si O O Si O O Hf Hf O O O O O O O O O Hf Hf O Hf O Hf Hf Hf Hf O O Hf O Hf O O O O O O O O Hf Hf O Hf Hf Hf O O O Hf O O O O O O Hf O Hf O O O O O O Hf Hf O O O Hf O O O O Hf Hf Al Sr O O Al O O O Sr Sr O O Sr Sr Sr O O", "tags": "10110000110111101011100100001110110111110001000101110100000011100101001011211212112221121211122221221211121222221122222121121111121221211112221211111111111111111", "positions_angstrom": [[2.937, 7.391, 10.56], [8.443, 6.073, 7.836], [8.84, 5.312, 13.262], [2.422, 1.373, 13.112], [9.724, 2.888, 8.318], [2.887, 0.908, 8.022], [4.263, 3.494, 6.99], [10.034, 6.24, 5.826], [0.716, 8.842, 10.202], [9.875, 8.272, 13.728], [4.219, 4.968, 6.323], [9.102, 6.056, 10.599], [3.565, 1.797, 9.246], [5.488, 6.582, 10.068], [2.284, 3.934, 13.681], [7.697, 0.242, 5.848], [1.932, 1.093, 11.61], [8.454, 5.959, 6.203], [8.332, 1.723, 12.148], [0.668, 7.358, 13.37], [7.258, 5.906, 13.452], [3.634, 6.554, 8.185], [2.22, 6.694, 6.021], [7.214, 4.61, 9.593], [1.938, 1.7, 6.936], [7.77, 4.581, 5.613], [6.352, 8.117, 6.107], [4.83, 7.526, 5.963], [7.111, 7.484, 13.543], [5.265, 10.0, 10.296], [0.336, 1.16, 11.514], [3.028, 2.708, 6.234], [8.919, 8.811, 9.002], [8.654, 5.288, 9.231], [8.655, 2.882, 7.13], [9.283, 2.025, 9.621], [4.485, 8.934, 9.302], [6.61, 5.168, 14.705], [2.532, 2.149, 10.491], [9.543, 2.156, 11.247], [7.491, 9.409, 8.49], [9.236, 10.458, 5.404], [0.541, 7.594, 7.921], [2.043, 8.65, 11.114], [6.641, 9.567, 5.375], [3.904, 3.24, 8.582], [10.012, 4.357, 8.952], [6.841, 9.885, 9.865], [6.643, 8.289, 7.69], [4.207, 7.354, 9.492], [5.981, 5.09, 10.63], [2.602, 10.172, 11.15], [7.672, 0.173, 7.482], [0.549, 6.119, 12.251], [0.144, 10.117, 7.689], [0.609, 8.67, 5.52], [5.844, 3.1, 6.819], [0.024, 8.908, 8.769], [0.727, 7.261, 6.321], [7.322, 1.73, 5.295], [9.694, 5.262, 11.903], [6.702, 5.295, 12.048], [4.736, 4.17, 10.845], [1.306, 0.767, 5.764], [0.179, 10.134, 6.058], [2.988, 2.586, 14.178], [0.671, 2.4, 7.737], [10.115, 3.715, 11.578], [3.73, 6.478, 6.587], [7.495, 7.1, 5.561], [4.812, 0.986, 9.814], [7.357, 3.101, 6.202], [6.951, 6.707, 18.044], [1.752, 7.041, 17.596], [6.841, 7.372, 22.953], [3.079, 2.264, 17.582], [9.682, 5.6, 19.591], [7.989, 2.122, 23.381], [1.062, 6.752, 14.792], [8.315, 3.874, 21.568], [6.83, 1.971, 19.475], [6.752, 10.625, 14.395], [2.739, 5.619, 23.378], [0.341, 3.87, 21.375], [0.302, 9.122, 23.333], [0.362, 0.326, 19.321], [0.512, 3.842, 19.198], [7.99, 9.12, 23.381], [5.663, 3.666, 19.259], [5.59, 3.874, 21.368], [2.84, 8.917, 17.119], [10.095, 7.975, 15.829], [0.604, 7.45, 19.271], [6.842, 3.872, 22.954], [2.745, 9.126, 23.377], [5.549, 9.124, 23.322], [4.181, 9.124, 21.848], [9.724, 3.768, 17.642], [9.433, 9.123, 21.859], [2.744, 2.123, 23.377], [7.238, 4.046, 18.086], [3.06, 3.872, 21.56], [2.419, 2.208, 15.682], [1.046, 9.247, 16.291], [9.628, 9.092, 19.817], [3.065, 7.373, 21.568], [4.307, 2.11, 19.594], [4.18, 2.124, 21.847], [6.844, 0.371, 22.954], [0.3, 2.124, 23.336], [9.432, 2.123, 21.86], [1.594, 3.871, 22.958], [5.526, 0.355, 19.033], [9.679, 2.225, 19.742], [8.314, 7.376, 21.563], [5.544, 5.623, 23.325], [1.594, 7.372, 22.958], [5.591, 7.371, 21.366], [0.343, 7.375, 21.374], [4.654, 5.589, 19.708], [3.064, 0.375, 21.561], [3.947, 8.747, 15.573], [1.597, 9.245, 19.07], [1.599, 0.372, 22.959], [3.772, 0.33, 17.658], [5.625, 7.555, 19.266], [1.775, 5.61, 19.708], [8.372, 1.875, 15.957], [4.467, 9.171, 19.747], [0.297, 5.627, 23.326], [4.354, 3.885, 17.704], [7.987, 5.625, 23.377], [4.178, 5.622, 21.85], [3.102, 5.616, 18.232], [5.548, 2.125, 23.321], [4.263, 7.324, 17.788], [6.909, 9.183, 18.981], [8.582, 5.608, 17.801], [6.593, 0.726, 17.337], [8.317, 0.372, 21.568], [0.343, 0.371, 21.378], [5.592, 0.372, 21.368], [8.277, 2.177, 17.966], [9.428, 5.626, 21.853], [8.54, 9.162, 18.232], [6.02, 7.414, 15.744], [1.842, 4.125, 17.594], [9.574, 7.654, 17.915], [7.557, 0.274, 15.898], [4.555, 2.347, 14.154], [9.276, 6.052, 16.03], [1.544, 1.931, 18.844], [6.896, 2.748, 13.975], [2.564, 4.635, 11.415], [1.779, 8.305, 12.655], [5.287, 9.69, 11.833], [4.406, 10.347, 13.92], [7.79, 9.574, 12.524], [0.498, 4.35, 15.413], [8.309, 9.162, 16.329], [9.306, 0.316, 18.073]]}, "run_times": ["melt and quench of 2 cells with the learned potential PET-MAD, 64 runs (161 atoms): 2,512 to 5,317 s each on 4 vCPUs (AMD EPYC, Intel Xeon).", "r²SCAN relaxation, 128 runs (161 atoms): 124 to 1,238 s each on 16 vCPUs (AMD EPYC, Intel Xeon).", "HSE06 single point, 4 runs (161 atoms): 548 to 778 s each on 16 vCPUs (AMD EPYC, Intel Xeon)."]}